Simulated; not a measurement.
{"property": "core-level binding energies and their shifts (XPS)", "surface": "bare CoSi₂(111), ending in a Si–Co–Si trilayer", "species": "EtSH (ethanethiol), adsorbed whole. Its S is bonded to 1 Co of the surface.", "structure_from": "r²SCAN+rVV10 in our DFT code relaxed it, after a search with a learned potential. It's the lowest structure found in which the adsorbate stays whole, and its reactions, which may lead lower, weren't searched for. In that functional it lies at -1.19 eV from the clean slab and the free adsorbate.", "series": ["Core levels after adsorption of H2S and the thiols, RSH, on bare CoSi₂(111), ending in a Si–Co–Si trilayer, changing the group R", "Core levels after adsorption of ethyl compounds, EtX, on bare CoSi₂(111), ending in a Si–Co–Si trilayer, changing the head group X", "Core levels after adsorption of EtSH on bare silicides and aluminides, changing the compound"], "slab": "The slab was cut from the bulk crystal, with 3 Si–Co–Si trilayers. The lowest is held at the bulk's places. Here its cell has 54 Si, 27 Co, 2 C, S and 6 H in all, on 1.10 nm², which makes 0.91 of the added species per nm².", "definition": "A binding energy is the energy that takes one electron out of that atom's core shell, with the other electrons relaxed and the nuclei held, as in the main line of an X-ray photoelectron spectrum (XPS). It counts from the Fermi level. For a shift from a gas, the clean face's work function is added. A shift is this line less the other, so that a positive one is a higher binding energy. Its initial-state part is the change in the depth of the shell's Kohn–Sham level without a hole, and its final-state part is the rest, which is negative where the hole is better screened. Satellites, multiplets and vibrations are left out.", "method": "Plane-wave PAW DFT in VASP 6.6.1, in r²SCAN, RPBE and PBEsol, all on that one structure, with a cutoff of 450 eV, real-space projectors, Gaussian smearing of 0.15 eV, a shifted 3×3 mesh, and the Coulomb kernel cut off across the vacuum. The PAW files are Si_GW, Co, C, S_GW and H. Each energy is the difference of two self-consistent total energies, with and without the hole (ΔSCF). The hole is spherical and has no spin, and the rest of the core is frozen. The runs have no spin. The electron goes to the Fermi level. Our own classical correction, for a charge and its mirror image with the calculated dipole, takes out the repulsion of the hole's periodic images. Charges are Bader's, from critic2, and count the hole's own. They're only a rough guide to a shift, since a hole makes its atom's basin swell, and the border between two atoms of one element moves easily. So a species' gain of Bader electrons overstates what the hole draws from the slab, most of all where its atom is bonded to the surface. A bond here is a distance within about 0.4 Å of the sum of two covalent radii.", "scale": "The calculation gives only differences, so each functional is made to match one measured line of each element, which no shift depends on: S 2p3/2 at 170.2 eV in H2S gas (as given by Jolly, 1980); C 1s at 290.84 eV in CH4 gas (as given by Wang and Chong, 2025); Co 2p3/2 at 778.06 eV from the Fermi level in CoTe₂ (as given by Shelke et al., 2025); Si 2p3/2 at 107.1 eV in SiH4 gas (our estimate from the 107.3 eV that Ozaki et al., 2016 give for Si 2p, which we take for the doublet's centre).", "known_errors": "Our lab check was on faces of metals, clean and with atoms or small molecules. r²SCAN missed 19 measured shifts of the substrate's own top atoms by 0.07 eV on average, or 20% of their mean size (RPBE by 0.06 eV and PBEsol by 0.06 eV), and by 0.1 at most, and had the right sign in 15 of the 15 of 0.2 eV or more. It missed 34 binding energies by 0.20 eV on average, or 0.05% (RPBE by 0.26 eV and PBEsol by 0.27 eV), and by 0.7 at most. In a change of those from one species or surface to another it missed by 0.29 eV, or 23% of the changes' mean size. That met our own marks. It had no case like this one, with such a species on this sort of substrate, so these values' errors may be larger. The scale of Co is set in a metallic crystal, and carries over to other materials less well. On such scales r²SCAN's binding energies of gases were off from measurements by -0.1 to +0.1 eV for Sn, -1.2 to -0.3 eV for Ti, -1.1 to -0.3 eV for Cr, +0.3 to +0.4 eV for Fe and +0.2 to +0.9 eV for Co (at most 0.3%), and no other element was tested. A distance between such a line and another element's has that error too, and shifts between like compounds should be surer. On the molecules by which we chose the PAW files, r²SCAN's shifts differed on average from those of all-electron PySCF, whose whole core relaxes, by 0.29 eV for S (6%; 6 molecules; 0.05 eV in the final-state part alone), 0.05 eV for C (1%; 10 molecules; 0.03 eV in the final-state part alone), 0.04 eV for Co (5%; 2 molecules; 0.17 eV in the final-state part alone) and 0.18 eV for Si (7%; 6 molecules; 0.11 eV in the final-state part alone). In tests on Al, Cu or Ru, a line moved by 0.02 eV on average and 0.07 at most with the holes twice as far apart, at the same coverage (6 holes, in PBEsol); by 0.01 eV on average and 0.02 at most with a finer k-mesh (6 holes, in PBEsol); by 0.04 eV on average and 0.14 at most with a cutoff of 600 eV and exact projectors (6 holes, in r²SCAN). At the top of a tall species the holes' distance moved one by 0.11 eV. No thicker slab of a metal was tested. No shift of a surface species from a free molecule was checked against measurements, and such a one also has the error of the face's vacuum level. The lines are for this coverage, and include the field of the species in the other cells. In three PBEsol tests outside metals, a quarter of the coverage moved a line by 0.14 to 0.37 eV, or 14 to 27% of the species' change to the vacuum level. A line also depends on its structure: bonds 0.02 Å shorter moved one molecule's Hf 4f by 0.22 eV.", "substrate": {"about": "Its own lines are of a hole in a supercell of 81 atoms of the bulk crystal, at the slab's calculated lattice. The scales' crystals have lattices of their own, so even a pure metal's line can differ a little from the one that sets its scale.", "binding_energy_eV": {"Co 2p3/2": {"r²SCAN": 778.54, "RPBE": 778.61, "PBEsol": 778.59}, "Si 2p3/2": {"r²SCAN": 99.39, "RPBE": 99.5, "PBEsol": 99.58}}, "clean_face's_work_function_eV": {"r²SCAN": 5.29, "RPBE": 5.06, "PBEsol": 5.2}, "work_function_with_the_species_in_r²SCAN_eV": 4.33}, "lines": [{"line": "S 2p3/2", "atom": "S1", "which_is": "S in EtSH, bonded to H and C, and to Co of the surface", "atoms_like_it_with_itself": 1, "bond_lengths_ang": {"H": [1.36], "C": [1.84], "surface Co": [2.23]}, "height_over_the_clean_face's_outermost_heavy_atom_ang": 1.9, "binding_energy_eV": {"r²SCAN": 163.55, "RPBE": 163.57, "PBEsol": 163.58}, "shifts": [{"from": "free EtSH's S bonded to H and C", "eV": {"r²SCAN": -0.33, "RPBE": -0.53, "PBEsol": -0.44}, "initial-state_part_in_r²SCAN_eV": 2.75, "final-state_part_in_r²SCAN_eV": -3.08}], "in_r²SCAN": {"bader_charge_without_and_with_the_hole_e": [0.02, -0.15], "species'_gain_of_bader_electrons_with_the_hole": 0.66, "correction_for_the_hole's_images_already_included_eV": -0.02}}, {"line": "C 1s", "atom": "C2", "which_is": "C in EtSH, bonded to 2 H, C and S", "atoms_like_it_with_itself": 1, "bond_lengths_ang": {"H": [1.09, 1.09], "C": [1.51], "S": [1.84]}, "height_over_the_clean_face's_outermost_heavy_atom_ang": 2.8, "binding_energy_eV": {"r²SCAN": 284.83, "RPBE": 284.85, "PBEsol": 284.9}, "shifts": [{"from": "free EtSH's C bonded to 2 H, C and S", "eV": {"r²SCAN": -1.42, "RPBE": -1.56, "PBEsol": -1.49}, "initial-state_part_in_r²SCAN_eV": 1.24, "final-state_part_in_r²SCAN_eV": -2.66}], "in_r²SCAN": {"bader_charge_without_and_with_the_hole_e": [-0.14, -1.08], "species'_gain_of_bader_electrons_with_the_hole": 0.57, "correction_for_the_hole's_images_already_included_eV": -0.07}}, {"line": "C 1s", "atom": "C3", "which_is": "C in EtSH, bonded to 3 H and C", "atoms_like_it_with_itself": 1, "bond_lengths_ang": {"H": [1.09, 1.09, 1.09], "C": [1.51]}, "height_over_the_clean_face's_outermost_heavy_atom_ang": 4.2, "doubt": "With a hole in every cell the work function is under 2 eV, so the species probably draws too many electrons. In one such test, putting the holes twice as far apart cut those by 30%, and the line by 0.11 eV. The hole draws much of an electron from the slab, although it lies over 4 Å above the surface. That state may be weak in a spectrum, whose main line would then lie higher.", "binding_energy_eV": {"r²SCAN": 285.31, "RPBE": 285.45, "PBEsol": 285.37}, "shifts": [{"from": "free EtSH's C bonded to 3 H and C", "eV": {"r²SCAN": -0.3, "RPBE": -0.35, "PBEsol": -0.35}, "initial-state_part_in_r²SCAN_eV": 1.34, "final-state_part_in_r²SCAN_eV": -1.64}], "in_r²SCAN": {"bader_charge_without_and_with_the_hole_e": [-0.05, -1.08], "species'_gain_of_bader_electrons_with_the_hole": 0.43, "correction_for_the_hole's_images_already_included_eV": -0.32}}, {"line": "Co 2p3/2", "atom": "Co4", "which_is": "surface Co bonded to 7 Si, and to S of the species", "atoms_like_it_with_itself": 1, "bond_lengths_ang": {"Si": "2.30 to 2.52", "species S": [2.23]}, "height_over_the_clean_face's_outermost_heavy_atom_ang": -0.3, "binding_energy_eV": {"r²SCAN": 778.4, "RPBE": 778.46, "PBEsol": 778.46}, "shifts": [{"from": "the substrate's own line", "eV": {"r²SCAN": -0.14, "RPBE": -0.15, "PBEsol": -0.13}, "initial-state_part_in_r²SCAN_eV": 0.05, "final-state_part_in_r²SCAN_eV": -0.19}], "in_r²SCAN": {"bader_charge_without_and_with_the_hole_e": [-0.66, -0.45], "correction_for_the_hole's_images_already_included_eV": 0.0}}], "agreement_of_the_functionals": {"shifts_whose_sign_they_agree_on": 4, "shifts_whose_sign_they_disagree_on": 0, "their_mean_span": "0.10 eV, or 19% of the shifts' mean size"}, "clean_face's_top_atoms'_binding_energies_in_r²SCAN_eV": ["Co bonded to 7 Si, 0.7 Å deep: 778.24"], "structure": {"about": "In Å, with z along the outward normal. The atoms with lines are numbered, and the rest of the species and the slab's nearest atoms follow.", "cell_ang": [[11.259, 0.0, 0.0], [-5.629, 9.75, 0.0], [0.0, 0.0, 23.0]], "atoms": ["S1 0.00 0.00 0.00", "C2 -1.36 0.84 0.92", "C3 -0.88 1.28 2.28", "Co4 -0.14 0.09 -2.23", "H -1.72 1.70 2.84", "H -0.47 0.45 2.86", "H -0.12 2.06 2.19", "H -2.14 0.08 0.98", "H -1.73 1.67 0.31", "H 0.95 0.91 0.33", "Si -2.11 -1.06 -1.93", "Si -0.13 2.37 -1.95", "Si 1.85 -1.06 -1.94", "Si -1.99 1.15 -3.31", "Si -0.13 -2.06 -3.31", "Si 1.72 1.16 -3.31", "Si -0.14 0.09 -4.75", "Si -3.92 2.27 -1.92", "Co -2.02 3.33 -2.56"]}, "run_times": ["the ground state of a slab in VASP, in PBEsol and then RPBE and then r²SCAN (90 atoms): 1,773 s on 16 vCPUs (AMD EPYC).", "a core hole of a slab in VASP, in PBEsol and then RPBE and then r²SCAN, 4 runs (90 atoms): 1,656 to 2,410 s each on 16 vCPUs (AMD EPYC, Intel Xeon)."]}